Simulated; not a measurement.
{"material": "amorphous SiO₂/largely crystalline HfO₂ with an oxide layer of 50% Ca and 50% Pb", "family": "dipole layers between amorphous silica and largely crystalline hafnia", "design": {"dopant": "Ca", "codopant": "Pb", "share": 50}, "added_cations_1e14_per_cm2": {"Ca": 3.63, "Pb": 3.63}, "method": "Learned potentials made this structure. NEP89 quenched the two films, and PET-MAD relaxed them, and then, with every mass set to 25 u, melted the middle of the stack at 5000 K, held it at 3200 K for 4.5 ps, cooled it to 1400 K in 9 ps and then to 100 K, and relaxed it. r²SCAN at 500 eV (PAW, Γ point, dipole correction) then relaxed it for up to 12 steps, towards 0.12 eV/Å. Atoms tagged 0 stayed where the potentials put them, and those tagged 2 moved as one body. The undoped stacks' and crystalline oxides' values were calculated beforehand in the DFT code, with the same PAW files. A threshold shift is the vacuum step of a blank, which is the same stack with a layer of HfO₂, less this stack's.", "check_against_measurements": "This method missed its check: for six elements, differences between mean shifts were 0.32 V off, where 0.25 was allowed and predicting no change gives 0.44. That supports a large change's direction, and not its size. The other quantities are unchecked. No measured shift was compared for Ca. No measured shift was compared for Pb.", "limits": "There is no silicon channel, gate metal or fixed charge, and the layer was put at the interface by hand. The potentials have no explicit long-range electrostatics. PET-MAD's energies favour large dipoles more than r²SCAN's do, so it probably exaggerates differences between layers. The slab's free faces can set its gap. The melt's height is fixed by an assumed volume for each oxide, which the added thickness mostly repeats.", "note": "This is one small glass. Its step scatters from glass to glass by 0.6 to 1.2 V, depending on the layer, so only the mean of many is a prediction. A state's shares are as the DFT code divides it among the atoms, and another division would give other shares.", "zero_of_the_shifts": "The blank only adds HfO₂ to HfO₂, which should shift nothing, yet its vacuum step lies 0.26 ± 0.05 V from that of the stack with no layer, for an unknown cause. So the zero of these shifts is unsure by about that much, and those from the blank were mostly more negative than the measured ones.", "threshold_shift_of_all_cells_V": {"mean": -0.841, "standard_error": 0.073, "cells": 128, "mean_from_the_stack_with_no_layer": -0.576}, "r2SCAN": {"vacuum_step_hafnia_less_silica_eV": -0.521, "slab_gap_eV": 3.754, "highest_filled_state_shares": {"O": 0.82, "Si": 0.0, "Hf": 0.04, "Pb": 0.14, "Ca": 0.0}, "lowest_empty_state_shares": {"O": 0.38, "Si": 0.01, "Hf": 0.07, "Pb": 0.53, "Ca": 0.01}, "threshold_shift_V": -1.308, "largest_force_left_eV_per_angstrom": 0.099, "dopants": {"Ca": {"effective_coordination_number": 5.13, "oxygen_bond_angstrom": 2.333, "share_of_its_oxygens_on_Si": 0.67, "share_of_its_oxygens_on_Hf": 0.5}, "Pb": {"effective_coordination_number": 4.28, "oxygen_bond_angstrom": 2.422, "share_of_its_oxygens_on_Si": 0.44, "share_of_its_oxygens_on_Hf": 0.62}}, "Si_O_Si_bridges": 41, "oxygens_on_one_Si": 14, "O_O_bonds": 0}, "structure_from_the_learned_potentials": {"cell_angstrom": [10.5, 10.5, 29.0], "elements": "O O Si O O Si O O O O Si Si O Si O O Si Si Si O Si O O O Si Si O O O O Si Si O O O O Si O O O O O Si O Si Si O Si O O O O Si O O O O O O O O Si O Si Si Si O O Si O O O O O Hf O O O O O O Hf Hf Hf Hf O Hf Hf O O O O O O O Hf O Hf O O O O O O Hf O Hf Hf O O Hf O Hf O O O O O Hf Hf Hf O O Hf O O O Hf O O O Hf Hf O O Hf O O O O Hf Hf O O Pb Pb Ca Pb O Ca O O Ca O O Pb O O O Ca", "tags": "1001110011011110011100101001010001101000000101000011000101100111111101012112212121111221111122222121122112221122212211111111222211122122121122221111111111111111", "positions_angstrom": [[5.254, 4.242, 13.329], [4.109, 6.675, 7.327], [1.584, 4.051, 7.85], [10.124, 9.108, 11.613], [7.617, 6.155, 10.526], [2.23, 3.278, 10.694], [2.352, 7.379, 5.574], [8.678, 5.124, 7.468], [3.396, 2.303, 9.981], [8.871, 3.323, 9.537], [1.629, 8.667, 6.295], [8.71, 5.884, 11.738], [1.778, 6.063, 15.339], [2.444, 8.758, 9.364], [7.431, 8.894, 14.648], [1.655, 8.47, 7.921], [7.398, 9.168, 8.384], [2.314, 7.054, 14.181], [5.397, 9.239, 10.386], [5.298, 0.426, 14.041], [3.836, 0.393, 6.152], [2.869, 3.189, 7.382], [3.608, 6.347, 13.392], [0.127, 3.354, 7.686], [4.221, 5.12, 12.453], [7.943, 5.652, 6.104], [7.91, 9.407, 5.284], [1.689, 7.881, 10.472], [6.96, 10.434, 7.463], [4.061, 8.5, 9.654], [5.672, 6.67, 7.747], [6.789, 10.482, 5.842], [5.194, 10.15, 5.602], [2.32, 10.381, 9.605], [2.975, 8.392, 14.902], [5.534, 3.272, 6.509], [0.538, 7.799, 11.616], [0.074, 8.82, 5.807], [6.182, 8.06, 8.443], [6.534, 6.389, 6.416], [7.602, 4.289, 5.231], [2.514, 9.981, 5.9], [3.943, 3.288, 6.153], [4.911, 0.308, 10.19], [9.007, 8.393, 6.009], [8.367, 10.218, 15.065], [3.984, 0.674, 7.758], [2.973, 6.073, 6.321], [8.116, 2.613, 7.134], [3.692, 1.853, 5.398], [1.123, 2.392, 11.371], [1.776, 4.258, 9.461], [9.042, 3.619, 7.982], [3.614, 4.779, 5.499], [7.008, 1.477, 5.198], [5.646, 8.799, 11.892], [8.846, 6.849, 5.456], [3.042, 4.187, 11.824], [8.094, 6.574, 13.046], [8.65, 8.45, 7.608], [5.913, 5.393, 8.715], [3.609, 0.85, 9.334], [7.958, 1.747, 11.571], [8.067, 3.188, 10.925], [5.668, 0.686, 15.59], [6.241, 5.317, 10.288], [1.255, 7.528, 13.063], [6.544, 3.75, 10.622], [7.038, 2.917, 5.968], [7.13, 9.513, 9.962], [1.665, 5.462, 7.072], [5.094, 2.06, 16.231], [0.462, 6.004, 23.796], [9.27, 9.419, 16.186], [2.624, 4.247, 19.622], [8.102, 7.746, 21.787], [5.382, 0.75, 21.982], [3.845, 6.005, 20.1], [8.146, 2.494, 23.741], [9.349, 0.645, 18.166], [0.457, 2.504, 23.801], [5.409, 9.575, 18.626], [2.572, 7.628, 19.578], [2.838, 9.304, 16.722], [8.023, 7.708, 19.674], [0.455, 9.507, 23.802], [6.854, 4.245, 23.368], [8.031, 7.663, 16.253], [6.451, 6.557, 15.585], [7.309, 0.75, 15.771], [9.354, 7.623, 18.055], [6.819, 6.091, 19.587], [8.102, 4.243, 21.783], [8.146, 9.491, 23.747], [5.381, 4.25, 21.978], [1.604, 7.756, 23.373], [0.132, 0.752, 21.985], [2.578, 0.725, 19.742], [2.852, 7.761, 21.786], [4.085, 2.464, 20.102], [9.363, 9.444, 20.061], [8.102, 0.742, 21.789], [5.381, 7.753, 21.98], [6.538, 3.708, 18.521], [5.086, 2.432, 18.232], [0.13, 7.755, 21.986], [4.266, 2.501, 22.268], [6.853, 7.746, 23.371], [4.046, 9.508, 20.203], [3.663, 3.948, 17.917], [1.602, 0.755, 23.376], [8.151, 5.99, 23.742], [9.517, 2.5, 22.27], [6.403, 0.902, 18.596], [5.705, 2.498, 23.796], [2.898, 9.506, 23.746], [1.497, 5.892, 19.115], [1.542, 2.468, 19.522], [8.12, 4.469, 19.622], [0.25, 5.932, 17.207], [10.437, 9.448, 18.05], [8.914, 2.521, 20.073], [5.015, 9.834, 16.338], [8.098, 0.614, 19.695], [2.853, 4.253, 21.782], [2.903, 6.005, 23.737], [2.9, 2.508, 23.744], [9.519, 5.999, 22.269], [1.497, 9.5, 19.561], [3.889, 8.129, 18.093], [9.256, 6.084, 20.267], [9.515, 9.502, 22.273], [6.851, 0.745, 23.373], [6.827, 9.406, 20.047], [5.709, 5.999, 23.792], [4.27, 6.002, 22.264], [9.348, 4.656, 18.086], [0.131, 4.25, 21.984], [1.418, 7.935, 17.457], [3.775, 0.526, 18.165], [1.607, 4.253, 23.371], [4.265, 9.502, 22.271], [5.704, 9.498, 23.799], [2.852, 0.759, 21.789], [7.376, 4.863, 14.509], [5.469, 1.888, 12.286], [7.983, 8.918, 12.34], [2.774, 3.966, 15.662], [1.048, 4.102, 16.906], [10.168, 0.894, 11.962], [9.081, 0.208, 13.756], [9.359, 6.275, 15.805], [10.347, 2.605, 18.021], [8.767, 4.262, 11.951], [6.802, 8.158, 17.865], [5.376, 5.953, 17.887], [1.358, 0.048, 17.005], [5.017, 5.828, 11.203], [10.136, 6.473, 11.289], [5.229, 8.42, 14.141]]}, "structure_after_r2SCAN": {"cell_angstrom": [10.5, 10.5, 29.0], "elements": "O O Si O O Si O O O O Si Si O Si O O Si Si Si O Si O O O Si Si O O O O Si Si O O O O Si O O O O O Si O Si Si O Si O O O O Si O O O O O O O O Si O Si Si Si O O Si O O O O O Hf O O O O O O Hf Hf Hf Hf O Hf Hf O O O O O O O Hf O Hf O O O O O O Hf O Hf Hf O O Hf O Hf O O O O O Hf Hf Hf O O Hf O O O Hf O O O Hf Hf O O Hf O O O O Hf Hf O O Pb Pb Ca Pb O Ca O O Ca O O Pb O O O Ca", "tags": "1001110011011110011100101001010001101000000101000011000101100111111101012112212121111221111122222121122112221122212211111111222211122122121122221111111111111111", "positions_angstrom": [[5.17, 4.297, 13.307], [4.109, 6.675, 7.327], [1.584, 4.051, 7.85], [10.066, 9.172, 11.526], [7.562, 6.206, 10.502], [2.198, 3.297, 10.693], [2.352, 7.379, 5.574], [8.678, 5.124, 7.468], [3.364, 2.313, 9.991], [8.854, 3.328, 9.528], [1.629, 8.667, 6.295], [8.688, 5.947, 11.676], [1.641, 6.062, 15.237], [2.433, 8.79, 9.353], [7.27, 8.927, 14.509], [1.655, 8.47, 7.921], [7.398, 9.168, 8.384], [2.178, 7.077, 14.11], [5.374, 9.252, 10.344], [5.108, 0.415, 13.897], [3.836, 0.393, 6.152], [2.869, 3.189, 7.382], [3.49, 6.406, 13.317], [0.127, 3.354, 7.686], [4.149, 5.168, 12.428], [7.943, 5.652, 6.104], [7.91, 9.407, 5.284], [1.686, 7.938, 10.476], [6.96, 10.434, 7.463], [4.048, 8.53, 9.586], [5.672, 6.67, 7.747], [6.789, 10.482, 5.842], [5.194, 10.15, 5.602], [2.298, 10.41, 9.592], [2.805, 8.427, 14.806], [5.534, 3.272, 6.509], [0.47, 7.858, 11.545], [0.074, 8.82, 5.807], [6.182, 8.06, 8.443], [6.534, 6.389, 6.416], [7.602, 4.289, 5.231], [2.514, 9.981, 5.9], [3.943, 3.288, 6.153], [4.896, 0.326, 10.184], [9.007, 8.393, 6.009], [8.189, 10.244, 14.959], [3.984, 0.674, 7.758], [2.973, 6.073, 6.321], [8.116, 2.613, 7.134], [3.692, 1.853, 5.398], [1.08, 2.433, 11.378], [1.764, 4.268, 9.451], [9.042, 3.619, 7.982], [3.614, 4.779, 5.499], [7.008, 1.477, 5.198], [5.602, 8.768, 11.832], [8.846, 6.849, 5.456], [2.986, 4.222, 11.802], [8.098, 6.638, 12.989], [8.65, 8.45, 7.608], [5.913, 5.393, 8.715], [3.596, 0.866, 9.332], [7.944, 1.799, 11.565], [8.058, 3.233, 10.922], [5.465, 0.671, 15.45], [6.201, 5.349, 10.294], [1.097, 7.54, 13.016], [6.536, 3.798, 10.646], [7.038, 2.917, 5.968], [7.121, 9.535, 9.947], [1.665, 5.462, 7.072], [4.862, 2.039, 16.071], [0.198, 5.988, 23.621], [9.084, 9.421, 16.059], [2.383, 4.22, 19.447], [7.838, 7.729, 21.613], [5.117, 0.734, 21.808], [3.6, 5.986, 19.916], [7.882, 2.478, 23.567], [9.09, 0.622, 17.999], [0.192, 2.488, 23.626], [5.188, 9.56, 18.476], [2.34, 7.607, 19.414], [2.614, 9.338, 16.616], [7.785, 7.683, 19.507], [0.19, 9.491, 23.628], [6.59, 4.229, 23.194], [7.85, 7.676, 16.114], [6.3, 6.572, 15.414], [7.107, 0.77, 15.628], [9.145, 7.597, 17.899], [6.578, 6.076, 19.387], [7.838, 4.227, 21.609], [7.882, 9.474, 23.573], [5.117, 4.234, 21.804], [1.34, 7.739, 23.199], [-0.133, 0.736, 21.81], [2.333, 0.719, 19.568], [2.588, 7.745, 21.612], [3.828, 2.445, 19.919], [9.125, 9.429, 19.892], [7.838, 0.726, 21.614], [5.117, 7.737, 21.806], [6.287, 3.703, 18.33], [4.844, 2.425, 18.059], [-0.135, 7.739, 21.812], [4.002, 2.484, 22.094], [6.588, 7.729, 23.197], [3.808, 9.512, 20.036], [3.413, 3.932, 17.729], [1.338, 0.739, 23.202], [7.887, 5.973, 23.568], [9.253, 2.483, 22.096], [6.153, 0.9, 18.459], [5.441, 2.482, 23.621], [2.633, 9.49, 23.572], [1.266, 5.865, 18.931], [1.293, 2.46, 19.332], [7.878, 4.447, 19.438], [0.052, 5.912, 17.049], [10.205, 9.437, 17.927], [8.662, 2.506, 19.892], [4.84, 9.82, 16.196], [7.851, 0.603, 19.527], [2.589, 4.237, 21.608], [2.638, 5.989, 23.563], [2.636, 2.492, 23.57], [9.255, 5.983, 22.095], [1.276, 9.482, 19.417], [3.666, 8.119, 17.947], [9.006, 6.065, 20.088], [9.251, 9.486, 22.099], [6.587, 0.729, 23.199], [6.59, 9.388, 19.898], [5.445, 5.982, 23.618], [4.005, 5.986, 22.09], [9.112, 4.639, 17.906], [-0.133, 4.234, 21.81], [1.193, 7.944, 17.304], [3.535, 0.495, 17.986], [1.343, 4.236, 23.197], [4.001, 9.486, 22.097], [5.44, 9.482, 23.625], [2.588, 0.743, 21.615], [7.372, 4.908, 14.436], [5.408, 1.965, 12.262], [7.915, 8.939, 12.265], [2.542, 3.912, 15.485], [0.799, 4.076, 16.706], [10.116, 0.922, 11.938], [8.956, 0.254, 13.688], [9.16, 6.266, 15.641], [10.099, 2.573, 17.812], [8.781, 4.329, 11.903], [6.589, 8.157, 17.701], [5.135, 5.943, 17.682], [1.121, 0.074, 16.906], [4.956, 5.858, 11.173], [10.079, 6.548, 11.144], [5.071, 8.409, 14.045]]}, "run_times": ["melt and quench of 2 cells with the learned potential PET-MAD, 64 runs (160 atoms): 2,418 to 5,605 s each on 4 vCPUs (AMD EPYC, Intel Xeon).", "r²SCAN relaxation, 128 runs (160 atoms): 101 to 1,026 s each on 16 vCPUs (AMD EPYC, Intel Xeon).", "HSE06 single point, 4 runs (160 atoms): 413 to 654 s each on 16 vCPUs (AMD EPYC)."]}